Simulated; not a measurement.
{"formula": "SrAg2V4O12", "space_group": "P4/nbm", "property": "surface energy and band edges", "of": {"face": "(1 1 1)", "termination": "2 O (out of 3 O), with half a plane of Ag at 0.45 Å, 2 O at 0.58 Å, O (out of 3 O) at 0.92 Å and 4 V at 1.62 Å beneath it as cut"}, "method": {"name": "r²SCAN on a slab, with HSE06 for the band edges that are marked so", "program": "dft", "known_error": "In our tests on ten faces, ionisation energies were on average 0.4 eV off in HSE06 and 0.8 in r²SCAN, and up to 1.1 and 1.7 too low (MgO), and seven faces' affinities 0.3 and 0.4 eV off on average, and up to 0.9 and 1.2; the surface energy is untested."}, "notes": ["The band edges are the crystal's own, and leave out the face's states in the gap.", "The cut isn't flat, but goes round some atoms.", "The cut breaks 9.0 Ag–O (2.37 to 2.63 Å) and 6.0 Sr–O (2.57 Å) bonds per nm², for the two new faces together.", "The slab is bare and stoichiometric. A learned potential (PET-OMat) chose its cut and starting positions, from which r²SCAN relaxed it, with its middle held. A reconstruction may have been missed.", "The remaining notes are on the crystal's structure and ground state.", "r²SCAN puts Cu's and Ag's filled d levels too high, so such a compound's gap is typically 0.8 to 1.5 eV too narrow, and can close."], "caution": "Some of these results are doubtful; see the notes after them.", "values": {"surface_energy_J_per_m2": 0.5, "ionisation_energy_eV": 6.91, "electron_affinity_eV": 4.73, "ionisation_energy_hse06_eV": 7.68, "electron_affinity_hse06_eV": 4.35, "gap_at_face_eV": 2.0, "filled_surface_states_above_valence_top_eV": 0.18, "tensile_surface_stress_averaged_over_directions_N_per_m": 0.1, "outer_atoms_move_out_from_slab_middle_A": {"O": {"least": -0.78, "greatest": -0.27}}}, "structure": {"origin_choice": 2, "cell": {"a": 10.543, "c": 4.976}, "sites": [["Ag", "4e", 0, 0, 0], ["Sr", "2a", 0.25, 0.25, 0], ["V", "8l", 0.5332, 0.25, 0.5], ["O", "8m", 0.1336, 0.8664, 0.3458], ["O", "16n", 0.0529, 0.1796, 0.2652]], "relaxed_in": "r²SCAN", "starting_structure": "a calculated one from the Materials Project", "slab": {"atoms": 190, "thickness_A": 20.7, "surface_cell": {"a": 11.66, "b": 11.66, "gamma": 79.5}}}, "ground_state": {"method": "r²SCAN", "program": "dft", "energy_above_hull_meV_per_atom": 0, "magnetic_order": "none"}, "notes_on_the_results": {"notes": ["Relaxing moves O atoms by up to 1.4 Å, so the values are of a face that has rearranged, and may no longer end as it was cut."]}, "run_times": {"this_property": ["The learned potential PET-OMat, first guess at the structure, which DFT may not use (38 atoms): 13 s on 4 vCPUs (AMD EPYC).", "The learned potential PET-OMat, screening and relaxations of candidate slabs, 4 runs: from 2.7 min (at most 128 atoms, 1 face) to 12 min (at most 128 atoms, 8 faces) on 16 vCPUs, summing to 33 min.", "r²SCAN relaxation in a fixed cell, 5 runs (cell with vacuum): from 2.0 min (76 atoms, 8 k-points, 10 steps) to 6.6 min (190 atoms, 4 k-points, 10 steps) on 16 vCPUs (Intel Xeon), summing to 19 min.", "r²SCAN single point, 8 runs (cell with vacuum): from 22 s (76 atoms, 3 k-points) to 3.5 min (190 atoms, 4 k-points) on 16 vCPUs (Intel Xeon), summing to 12 min.", "r²SCAN single point, 3 runs (38 atoms): from 46 s (40 k-points) to 75 s (24 k-points) on 4 vCPUs (Intel Xeon), summing to 3.1 min.", "r²SCAN single point with band energies, 2 runs (cell with vacuum): 4.0 min (114 atoms, 10 k-points, bands at 22 k-points) and 9.7 min (190 atoms, 4 k-points, bands at 10 k-points) on 16 vCPUs (Intel Xeon).", "r²SCAN single point with band energies, 2 runs (38 atoms, bands at 1 k-point): 37 s (12 k-points) and 51 s (45 k-points) on 4 vCPUs (Intel Xeon).", "HSE06 single point with band energies (38 atoms, 45 k-points, bands at 4 k-points): 95 s on 32 vCPUs (Intel Xeon).", "HSE06 single point, 2 runs (cell with vacuum): 2.9 min (76 atoms, 3 k-points) and 11 min (114 atoms, 4 k-points) on 16 vCPUs (Intel Xeon).", "Together these used 26 vCPU-hours.", "These runs were for 3 cuts of its faces together."]}}